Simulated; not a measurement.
{"formula": "Mg4InGa", "space_group": "P4/mmm", "property": "optical response and colour of a metal", "method": {"name": "r²SCAN", "program": "dft", "known_error": "In our tests on 21 metals, its reflectance near 633 nm missed the measured one by 4 percentage points in the median, but by 19 to 28 in copper, TiN and AuAl₂, and in an earlier test by 38 in VN."}, "notes": ["The spectrum is that of independent particles, without local fields or spin–orbit coupling. The free electrons' damping isn't calculated, but taken as 0.1 eV. The transitions between bands are smeared by 0.1 eV, and their lifetimes, which would smooth peaks and dips, are left out.", "A reflectance is a flat surface's at normal incidence, and the colour is that of its mirror reflection in daylight. They and ε are means over polarisations. The film is free-standing and has that mean ε, and the sunlight is AM1.5G. The sphere is far smaller than the wavelength, and a value for a range is a mean over photon energy. The dip is the lowest clear local minimum from 390 to 750 nm, and its place is only rough.", "The lowest plasmon is taken as the first energy at which ε₁ rises through zero with an ε₂ under 2, or under 5 if that zero is sharp. The strongest peak of energy loss can lie far higher."], "values": {"unscreened_plasma_energy_of_free_electrons_eV": 5.39, "least_unscreened_plasma_energy_over_polarisations_eV": 5.0, "polarisation_of_plasmon_and_onset": "across c", "lowest_plasmon_eV": 1.69, "interband_onset_eV": null, "width_of_clear_window_above_plasmon_eV": 0.0, "reflectance_percent": {"450 nm": 71, "550 nm": 60, "633 nm": 36, "650 nm": 30}, "permittivity_at_633_nm": {"ε1": 15, "ε2": 3.0}, "dip_in_reflectance": {"wavelength_nm": 710, "reflectance_percent": 16}, "interband_ε2": {"0.5 eV": 66, "0.75 eV": 32, "1 eV": 13, "1.25 eV": 6.9, "1.5 eV": 3.7, "2 eV": 4.0, "3 eV": 14, "5 eV": 2.7}, "colour_CIELAB": {"L*": 80, "a*": -12, "b*": -12, "C*": 17}, "sunlight_absorbed_by_an_opaque_piece_percent": 36, "daylight_through_a_10_nm_film_percent": 16, "width_of_hyperbolic_range_eV": 0.0, "absorption_of_a_small_sphere_in_water_um2_per_um3": {"400 to 700 nm": 7.3, "700 to 1350 nm": 13}, "mean_interband_ε2_from_800_to_2500_nm": 20}, "structure": {"cell": {"a": 4.62, "c": 6.791}, "sites": [["Mg", "4i", 0, 0.5, 0.269], ["In", "1a", 0, 0, 0], ["Ga", "1d", 0.5, 0.5, 0.5]], "relaxed_in": "r²SCAN", "starting_structure": "a calculated one from the Alexandria database"}, "ground_state": {"method": "r²SCAN", "program": "dft", "energy_above_hull_meV_per_atom": 61, "magnetic_order": "none"}, "notes_on_the_results": {"notes": ["The free electrons' plasma energy is 5.39 eV (5.6 across c and 5.0 along c). The plasmon is given for light polarised across c, where the crystal conducts best. With the transitions between bands, the lowest plasmon lies at 1.69 eV, where that polarisation's ε₁ rises through zero and ε₂, with the free electrons' part, is 3.5. With such a loss a zero counts only if its width is under a fifth of its energy, and this one's width is 0.18 eV, which depends on the assumed damping. By axis, the lowest plasmons are: 1.69 eV across c and 1.64 eV along c.", "Up to 8 eV, the mean ε₂ of the transitions between bands has a local peak of 48 at 2.4 eV. For light polarised across c, the ε₂ of the transitions between bands is already over 1 at 0.3 eV, the lowest energy that is looked at, so no onset is given. It is over 1 at the plasmon, so no clear window, in which it would stay under 1, opens there.", "At 633 nm, depending on the polarisation, it reflects 33% across c and 40% along c, a contrast of 7 points.", "Between 0.5 and 5 eV, a small sphere of it in water absorbs with its most prominent peak at 1.58 eV, where its cross-section for each volume is 43 μm² per μm³ and ε is −2.6 + 3.0i for the polarisation that absorbs most. By 5 eV that cross-section has risen further, to 154. The sphere's plasmon needs ε₁ near −3.5 and a small ε₂."]}, "run_times": {"this_property": ["r²SCAN single point with independent-particle optics (6 atoms, 392 k-points, 196-point k-mesh for the optics, 75 bands, k·p interpolation between the k-points): 46 s on 4 vCPUs (Intel Xeon)."]}}